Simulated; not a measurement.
{"formula": "La2RhIr3P4", "space_group": "P-4m2", "property": "electric field gradients and quadrupole couplings", "method": {"name": "r²SCAN", "program": "dft", "known_error": "These runs use the DFT code's usual PAW data, as the ground state did."}, "notes": ["The gradients are for atoms at rest. Vzz is the tensor's principal value of largest size. A coupling is the size of eQVzz/h, for the isotope's tabulated quadrupole moment Q (Stone, IAEA, INDC(NDS)-0833, 2021). A site's number counts its element's sites in the structure's order.", "Spin–orbit coupling is left out, which can move the gradients at and beside Ir. In our tests it moved some heavy elements' by next to nothing, and Bi's in Bi₂Se₃ by over half.", "The gradients are those of the magnetic state, whose order, uneven filling of the orbitals or slight distortion can give a site a gradient or an asymmetry that the structure's symmetry forbids. Where it makes a site's atoms differ, the largest is given. An NQR line leaves out the hyperfine field of that order, which would split it."], "caution": "Some of these results are doubtful; see the notes after them.", "values": {"sites": {"La": {"Vzz_1e21_V_per_m2": 1.3, "asymmetry": 0.48, "isotope": "139La", "quadrupole_coupling_size_MHz": 6.5, "highest_NQR_line_MHz": 1.36}, "Rh": {"Vzz_1e21_V_per_m2": -5.52, "asymmetry": 0.0}, "Ir1": {"Vzz_1e21_V_per_m2": -17.9, "asymmetry": 0.0, "Vzz_axis": "along c", "isotope": "191Ir", "quadrupole_coupling_size_MHz": 352, "highest_NQR_line_MHz": 176}, "Ir2": {"Vzz_1e21_V_per_m2": -1.29, "asymmetry": 0.68, "Vzz_axis": "along c (towards a neighbouring P)", "isotope": "191Ir", "quadrupole_coupling_size_MHz": 25.5, "highest_NQR_line_MHz": 13.7}, "P1": {"Vzz_1e21_V_per_m2": -2.48, "asymmetry": 0.0}, "P2": {"Vzz_1e21_V_per_m2": -2.34, "asymmetry": 0.0}, "P3": {"Vzz_1e21_V_per_m2": 0.43, "asymmetry": 0.35}}}, "structure": {"cell": {"a": 4.219, "c": 9.583}, "sites": [["La", "2g", 0, 0.5, 0.2577], ["Rh", "1a", 0, 0, 0], ["Ir", "1b", 0.5, 0.5, 0], ["Ir", "2g", 0, 0.5, 0.6103], ["P", "1c", 0.5, 0.5, 0.5], ["P", "1d", 0, 0, 0.5], ["P", "2g", 0, 0.5, 0.8633]], "relaxed_in": "r²SCAN", "starting_structure": "a calculated one from the Alexandria database"}, "ground_state": {"method": "r²SCAN", "program": "dft", "energy_above_hull_meV_per_atom": 8, "magnetic_order": "ferromagnetic", "kind_of_order_is_decided_in_this_method": false}, "notes_on_the_results": {"notes": ["At Ir2, a coarser mesh of k-points changes the gradient by 10%.", "By Löwdin's projections in the DFT code, Ir1's d orbitals hold 8.03 electrons, and dxy + dx²−y² − (dxz + dyz)/2 − dz² is −0.16, with z along the axis of Vzz; Ir2's d orbitals hold 8.01 electrons, and dxy + dx²−y² − (dxz + dyz)/2 − dz² is −0.14, with z along the axis of Vzz. These counts move charge from anions to cations, so they compare only between sites with like neighbours, and to about 0.03 electron. A positive imbalance makes Vzz more positive, but uneven p orbitals, which aren't counted, often outweigh it.", "The gradient at Ir1 and Ir2 is less sure than the known error says.", "At La, Rh, P1, P2 and P3, a coarser mesh of k-points may change the gradient by up to a quarter, or by 0.04 × 10²¹ V/m² where it is small.", "The remaining notes are on the crystal's structure and ground state.", "The magnetic order is undecided, since the lowest states are too close to rank with confidence. DFT often gives a metal weak moments that the real one lacks, so this one's may not be real.", "Spin–orbit coupling takes the ground state's largest spin moment from 0.16 to 0.11 μB."]}, "run_times": {"this_property": ["r²SCAN single point with electric field gradients (10 atoms, 2,352 k-points, spin-polarised): 7.2 min on 16 vCPUs (Intel Xeon).", "r²SCAN single point with electric field gradients on a coarser k-mesh as a check (10 atoms, 1,152 k-points, spin-polarised): 5.9 min on 4 vCPUs (Intel Xeon).", "r²SCAN single point (10 atoms, 576 k-points, spin-polarised): 38 s on 16 vCPUs (AMD EPYC).", "Together these used 2.5 vCPU-hours."]}}